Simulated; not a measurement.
{"formula": "NaYVO4F", "space_group": "C2/m", "property": "band gap", "method": {"name": "HSE06, without phonons or spin–orbit coupling, but for the values that name the coupling", "program": "dft"}, "notes": ["HSE06's band edges were sought on its k-mesh, at points where the ground state's bands lie at or near their edges, and where its own levels pointed to a narrower gap. So a place that symmetry doesn't fix is usually taken from those bands, and is only rough.", "Coordinates of k are in the reciprocal axes of the conventional cell."], "values": {"band_gap_eV": 5.17, "gap_type": "indirect, but nearly direct", "valence_top_at": "near k = (0.13, 0, 0.24)", "conduction_bottom_at": "zone-boundary point k = (0, 0, 0.5)", "least_direct_gap_eV": 5.19, "least_direct_gap_at": "zone-boundary point k = (0, 0, 0.5)", "band_gap_with_spin_orbit_eV": 5.17}, "structure": {"cell": {"a": 9.207, "b": 7.172, "c": 6.683, "beta": 106.68}, "sites": [["Na", "4g", 0, 0.2034, 0], ["Y", "4i", 0.2131, 0, 0.6094], ["V", "4i", 0.3465, 0, 0.2215], ["O", "4i", 0.2326, 0, 0.9724], ["O", "4i", 0.4683, 0, 0.7764], ["O", "8j", 0.1974, 0.3137, 0.648], ["F", "4i", 0.02, 0, 0.3139]], "relaxed_in": "r²SCAN", "starting_structure": "a calculated one from the Open Quantum Materials Database"}, "ground_state": {"method": "r²SCAN", "program": "dft", "energy_above_hull_meV_per_atom": 37, "band_gap_eV": 3.97, "magnetic_order": "none"}, "notes_on_the_results": {"notes": ["At their nearest, the two edges' k-points lie 0.25 Å⁻¹ apart.", "Spin–orbit coupling doesn't change the gap in r²SCAN on this structure, and so is taken not to change HSE06's."], "on_the_method": {"known_error": "In our tests on 35 oxides of early transition metals to which it gave over 4 eV, HSE06's gap was always wider than the measured one, mostly an edge of absorption, by 1.0 eV on average."}}, "run_times": {"this_property": ["HSE06 single point with band energies (16 atoms, 30 k-points, bands at 8 k-points): 15 s on 16 vCPUs (Intel Xeon).", "r²SCAN+SOC single point with band energies (16 atoms, 48 k-points, with a search for the band edges over many further k-points): 7 s on 16 vCPUs (AMD EPYC).", "Together these used 5.9 vCPU-minutes.", "Of these, the runs added for a study of the band edges with spin–orbit coupling (methods run: r²SCAN+SOC) used 1.9 vCPU-minutes.", "A calculation may also rest on runs that weren't added for it."]}}